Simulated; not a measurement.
{"formula": "K3Ca2RuO6", "space_group": "C2/m", "property": "Bader charges", "method": {"name": "r²SCAN, with Bader's analysis of the density", "program": "our DFT code", "known_error": "In our tests on over 100 crystals, our DFT code's and VASP's mean charges of an element differed by 0.01 e in the median, and by about 0.3 e at most, in perchlorates, where our DFT code's match a calculation with all the electrons."}, "notes": ["A Bader charge is not an oxidation state: in a salt it's usually smaller, and in an alloy it also counts how the atoms share the space.", "Our own script averages the atoms' charges, and gives any maximum of the density on a bond between two like atoms of a non-metal or metalloid to those atoms.", "The remaining notes are on the crystal's structure and ground state.", "r²SCAN can choose the wrong magnetic order, or give one to a crystal that really has none."], "caution": "The crystal's structure or ground state is in some doubt; see the notes after the results.", "structure": {"cell": {"a": 5.783, "b": 10.006, "c": 6.364, "beta": 107.72}, "sites": [["K", "2a", 0, 0, 0], ["K", "4g", 0, 0.3317, 0], ["Ca", "4h", 0, 0.1666, 0.5], ["Ru", "2d", 0, 0.5, 0.5], ["O", "4i", 0.274, 0, 0.6848], ["O", "8j", 0.2059, 0.3558, 0.6843]], "relaxed_in": "r²SCAN", "starting_structure": "a calculated one from the Alexandria database"}, "values": {"mean_charges_e": {"K": 0.81, "Ca": 1.55, "Ru": 2.05, "O": -1.26}, "mean_basin_volumes_Å3": {"K": 17.8, "Ca": 11.7, "Ru": 10.4, "O": 14.7}}, "ground_state": {"method": "r²SCAN", "program": "our DFT code", "energy_above_hull_meV_per_atom": 0, "magnetic_order": "antiferromagnetic"}, "notes_on_the_results": {"notes": ["The remaining notes are on the crystal's structure and ground state.", "Without a U, the gap in r²SCAN of a compound with moments on an open d shell can be several times too narrow.", "The ground state leaves out spin–orbit coupling, which is strong on Ru, and can change or remove the moments, and with them the order and any gap."]}, "run_times": {"this_property": ["Our DFT code, r²SCAN single point with Bader charges (24 atoms, 120 k-points, spin-polarised): 54 s on 16 vCPUs (Intel Xeon)."]}}